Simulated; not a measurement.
{"formula": "NaInTe2", "space_group": "I4/mcm", "property": "relaxed structure and ground state", "method": {"name": "PBE", "program": "VASP 6.6.1", "in_general": "The crystal is relaxed with density functional theory in VASP, a plane-wave PAW code, using PBE, a GGA functional, with spin. DFT starts from a learned potential's guess (PET-MAD or PET-OMat) where that lies near the starting structure, and from the starting structure too where the guess goes far. A few collinear magnetic orders are tried wherever a moment survives, and the relaxation keeps the starting symmetry unless such an order lowers it. All this is at 0 K, for perfectly ordered crystals, without zero-point energy, spin–orbit coupling, a Hubbard U or long-range dispersion forces. VASP gives the energies, forces and stresses, and our own optimiser moves the atoms and the cell, with the stress corrected for the finite cutoff.", "caveats": ["Spin–orbit coupling, which is left out, may narrow this gap. In our tests on 257 tellurides, pooled over methods from PBE and r²SCAN to hybrids and G₀W₀, it took 0.2 eV off the gap in the median, and up to 0.6."]}, "structure": {"cell": {"a": 8.419, "c": 7.274}, "sites": [["Na", "4a", 0, 0, 0.25], ["In", "4b", 0, 0.5, 0.25], ["Te", "8h", 0.1848, 0.6848, 0]], "relaxed_in": "PBE", "starting_structure": "a measured one from the Crystallography Open Database", "before_relaxation": {"space_group": "I4/mcm", "cell": {"a": 8.33, "c": 7.27}, "sites": [["Na", "4a", 0, 0, 0.25], ["In", "4b", 0, 0.5, 0.25], ["Te", "8h", 0.18, 0.68, 0]]}}, "values": {"volume_Å3_per_atom": 32.22, "density_g_per_cm3": 5.06, "formation_energy_eV_per_atom": -0.577, "band_gap_eV": 0.61, "least_direct_gap_eV": 0.74, "magnetic_order": "none"}, "measured": ["Measured at an unlisted temperature: a = 8.330 Å and c = 7.270 Å (Zeitschrift für Naturforschung B 27, 1308, 1972; COD 7222839). The relaxed volume is 2.2% larger. In the measured cell, the relaxed fractional coordinates put every atom within 0.06 Å of its measured place."], "notes_on_the_results": {"notes": ["Relaxed NaInTe₂: space group I4/mcm, 8 atoms in the primitive cell, 32.22 Å³ per atom, 5.06 g/cm³", "Neighbours: Na has 8 Te at 3.57 Å. In has 4 Te at 2.85 Å [InTe₄ tetrahedron, angles 101 to 114°]. Te has 2 In at 2.85 Å (79° apart) and 4 Na at 3.57 Å. The shortest Na–Na distance is 3.64 Å and In–In 3.64 Å.", "Formation energy: −0.577 eV per atom, from bcc Na (space group Im-3m), tetragonal In (space group I4/mmm) and trigonal Te (space group P3_121).", "Magnetism: no moments survive from a start with parallel spins.", "Band gap (PBE): 0.61 eV, indirect, from a point near k = (0.2, 0.2, 0) to the zone-boundary point k = (1, 0, 0). The least direct gap is 0.74 eV, at the zone-boundary point k = (1, 0, 0). Spin–orbit coupling, which is left out, may narrow this gap. In our tests on 257 tellurides, pooled over methods from PBE and r²SCAN to hybrids and G₀W₀, it took 0.2 eV off the gap in the median, and up to 0.6. Here k is in the reciprocal axes of the conventional cell."]}, "run_times": {"this_calculation": ["VASP, PBE single point (8 atoms, 3×3×3 k-mesh, spin-polarised, light settings): 26 s on 16 vCPUs (AMD EPYC).", "The learned potential PET-OMat, finite-difference Hessian to precondition DFT's relaxation, 2 runs (8 atoms): 7 to 9 s each on 4 vCPUs (Intel Xeon).", "VASP, PBE relaxation, 2 runs (8 atoms): 53 s (72 k-points, 3 steps) and 56 s (3×3×3 k-mesh, 4 steps) on 16 vCPUs (AMD EPYC).", "VASP, PBE single point with band energies (8 atoms, 72 k-points, bands at 76 k-points): 65 s on 16 vCPUs (Intel Xeon).", "Together these used 54 vCPU-minutes."]}}